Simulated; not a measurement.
{"formula": "V2GaGe2", "space_group": "Cmce", "property": "orbital make-up of the electronic states", "method": {"name": "r²SCAN, with Löwdin's projections of the states", "program": "our DFT code", "known_error": "In our tests on 61 crystals, our DFT code and VASP agreed within 0.05 eV on a centre and 1 point on a share nine times in ten, but another choice of orbitals often changes a share by 10 to 60% of itself, and typically moves a centre by 0.1 eV, or by 0.3 for an early metal's d and 0.7 for a metal's p."}, "notes": ["Our DFT code projects the states on free atoms' orbitals, made orthogonal by Löwdin's method, and our own script averages over energy, so counts and shares are approximate.", "A shell's centre is the mean energy of the middle 80% of its filled states, over all its element's atoms, and its marks are the means around their 10% and 90% points. Its count includes its share of the bonds, so a formally empty shell has one too.", "Energies are from the Fermi level, and states are counted down to −17 eV. A shell may have gaps between its marks, so its centre is a mean and needn't be a level. Weight in a distant band can pull a mark far out, and the centre too.", "Densities of states are of both spins, and are converged to about 5%, except beside narrow peaks and in dips. Those at the Fermi level are averaged over about 0.1 eV, so beside a steep edge they take in its tail.", "The rest of the states lies in shells that aren't named, such as most elements' outer s, or in no orbital, as between the atoms. Most metals' empty p shells aren't projected on, so their neighbours' counts and shares take in part of that weight."], "caution": "The crystal's structure or ground state is in some doubt; see the notes after the results.", "structure": {"cell": {"a": 5.235, "b": 18.262, "c": 6.274}, "sites": [["V", "8e", 0.25, 0.1673, 0.25], ["V", "8f", 0, 0.0827, 0.5579], ["Ga", "8e", 0.25, 0.022, 0.25], ["Ge", "8f", 0, 0.118, 0.9341], ["Ge", "8f", 0, 0.2231, 0.5743]], "relaxed_in": "r²SCAN", "starting_structure": "a calculated one from the Open Quantum Materials Database"}, "values": {"filled_shells": {"V 3d": {"electrons_per_atom": 4.1, "centre_eV": -1.89, "lower_mark_eV": -4.8, "upper_mark_eV": -0.5}, "Ga 4s": {"electrons_per_atom": 1.1, "centre_eV": -6.87, "lower_mark_eV": -10.4, "upper_mark_eV": -2.9}, "Ga 4p": {"electrons_per_atom": 2.2, "centre_eV": -4.1, "lower_mark_eV": -9.5, "upper_mark_eV": -1.3}, "Ge 4s": {"electrons_per_atom": 1.4, "centre_eV": -8.73, "lower_mark_eV": -11.3, "upper_mark_eV": -4.3}, "Ge 4p": {"electrons_per_atom": 2.7, "centre_eV": -3.57, "lower_mark_eV": -8.1, "upper_mark_eV": -1.3}}, "states_at_the_fermi_level_per_eV_per_atom": 0.53, "mean_states_per_eV_per_atom_in_ranges_from_the_fermi_level": {"−1.5 to 0 eV": 0.62, "−0.3 to 0 eV": 0.5, "0 to 0.3 eV": 0.45, "0 to 1.5 eV": 0.75}, "shares_at_the_fermi_level_percent": {"V 3d": 78, "Ge 4p": 13, "Ga 4p": 3, "Ge 4s": 2, "Ga 4s": 1, "the rest": 3}, "states_at_the_fermi_level_per_eV_per_atom_of_its_element": {"V 3d": 1.03, "Ga 4s": 0.031, "Ga 4p": 0.087, "Ge 4s": 0.024, "Ge 4p": 0.17}}, "ground_state": {"method": "r²SCAN", "program": "our DFT code", "energy_above_hull_meV_per_atom": 65, "magnetic_order": "antiferromagnetic"}, "notes_on_the_results": {"notes": ["Within 1.5 eV of the Fermi level the density of states, per eV and atom and averaged over about 0.1 eV, is highest (1.11) at the upper end of that range. Within 1.5 eV of the Fermi level it is lowest (0.31) at −0.35 eV.", "The remaining notes are on the crystal's structure and ground state.", "Only some starts reach its moments, and DFT often gives such a metal moments that the real one lacks, so this one's may not be real."]}, "run_times": {"this_property": ["Our DFT code, r²SCAN single point with density of states (40 atoms, 126 k-points, 572-point k-mesh for the density of states, spin-polarised): 8.1 min on 16 vCPUs (AMD EPYC)."]}}